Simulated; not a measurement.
{"formula": "LaBiSe", "space_group": "P4/nmm", "property": "relaxed structure and formation energy", "method": {"name": "r²SCAN+rVV10", "program": "dft", "known_error": "On compounds with a large volume per atom in our tests, it missed measured formation enthalpies by 0.06 eV per atom and volumes by 1.7% on average. Its competing phases and elements may have used any of our builds. Put on one zero, their energies agreed within 0.13 meV per atom in nine of ten, but about one magnetic run in fifty ended in another state."}, "notes": ["A learned potential took the relaxation's first steps, and DFT finished it. No distortion of lower symmetry was looked for, except any that an order of spins or orbitals brings, so the crystal may be unstable against one.", "The hull is built from a list of measured and predicted phases of these elements, in the same method. Most of those were relaxed by a learned potential and then loosely by DFT, which in a few left the potential's cell as it was.", "Without spin–orbit coupling, which lowers free atoms of Tl, Pb, Bi and Po, the cohesive energy is too high.", "The formation energy is relative to double hcp La, rhombohedral Bi and trigonal Se.", "Our list of phases has no other structure of this formula, so none was compared."], "values": {"formation_energy_eV_per_atom": -1.668, "energy_above_hull_meV_per_atom": 0, "cohesive_energy_eV_per_atom": 4.83, "band_gap_eV": 0.0, "states_at_fermi_level_per_eV_per_atom": null, "unenhanced_sommerfeld_coefficient_mJ_per_K2_per_mol_of_atoms": null, "density_g_per_cm3": 8.05, "volume_Å3_per_atom": 29.34, "magnetic_order": "none", "formation_energy_with_spin_orbit_eV_per_atom": -1.662, "band_gap_with_spin_orbit_eV": 0.0, "states_at_fermi_level_with_spin_orbit_per_eV_per_atom": null, "dimensions_of_bonding": 3, "is_polar": false, "nearest_neighbours_Å": {"La–Se": 3.03, "Bi–Bi": 3.08}, "neighbours": {"La": "5 Se (1 at 3.03 and 4 at 3.14 Å) and 4 Bi at 3.57 Å", "Bi": "4 Bi at 3.08 Å and 4 La at 3.57 Å", "Se": "5 La (1 at 3.03 and 4 at 3.14 Å) [SeLa₅ square pyramid]"}, "lowest_mixture_of_other_formulas": [{"formula": "La2Se3", "space_group": "Pnma", "share_of_atoms": 0.556, "formation_energy_eV_per_atom": -2.356, "structure_is_by_analogy": true}, {"formula": "LaBi2", "space_group": "C2/m", "share_of_atoms": 0.333, "formation_energy_eV_per_atom": -0.887, "structure_is_from": "our own calculations"}, {"formula": "Bi", "share_of_atoms": 0.111}], "energy_above_that_mixture_meV_per_atom": -64}, "structure": {"origin_choice": 2, "cell": {"a": 4.353, "c": 9.291}, "sites": [["La", "2c", 0.25, 0.25, 0.3041], ["Bi", "2a", 0.75, 0.25, 0], ["Se", "2c", 0.25, 0.25, 0.6303]], "relaxed_in": "r²SCAN+rVV10", "before_relaxation": {"source": "a calculated one, made by putting other elements into a structure from the Materials Project or the Crystallography Open Database and relaxing it with the learned potential PET-OMat", "space_group": "P4/nmm", "origin_choice": 2, "cell": {"a": 4.382, "c": 9.341}, "sites": [["La", "2c", 0.25, 0.25, 0.3058], ["Bi", "2a", 0.75, 0.25, 0], ["Se", "2c", 0.25, 0.25, 0.6318]]}}, "notes_on_the_results": {"notes": ["Its filled and empty bands overlap or come close between the points of the k-mesh that was tried first. So its energy is from a series of denser meshes, the last two of which agree within 1 meV per atom.", "The values with spin–orbit coupling rest on a further run, with no atom moved. All the others leave it out. Its states at the Fermi level have no value with spin–orbit coupling, since the further runs, on their own k-points, don't agree well enough with the ground state.", "Its states at the Fermi level have no value, since they don't settle with the k-mesh.", "Through its 5 Se, La shares edges with 8 La, and corners with 4 La (La–Se–La 158°). That count leaves out Bi.", "The relaxed crystal is itself among the listed phases, one from OQMD.", "No moments survive from a start with parallel spins.", "It has no gap, as the valence and conduction bands overlap, by at least 0.25 eV.", "With spin–orbit coupling it has no gap, as the valence and conduction bands overlap by at least 0.14 eV. Without it there is none, as they overlap by at least 0.25 eV. The two overlaps come from different k-points, so a change in them needn't all be the coupling's."]}, "run_times": {"relaxation_and_ground_state": ["The learned potential PET-MAD, first guess at the structure, which DFT may not use (6 atoms): 9 s on 4 vCPUs (AMD EPYC).", "r²SCAN+rVV10 single point, 9 runs (6 atoms): from 7 s (216 k-points) to 89 s (3,150 k-points) on 4 vCPUs, summing to 3.8 min.", "r²SCAN+rVV10 relaxation, 3 runs (6 atoms): from 7 s (100 k-points, 5 steps) to 92 s (3,150 k-points, 4 steps) on 4 vCPUs (Intel Xeon), summing to 1.9 min.", "r²SCAN+rVV10 single point with band energies, 8 runs (6 atoms): from 7 s (128 k-points, bands at 54 k-points) to 53 s (294 k-points, bands at 415 k-points) on 4 vCPUs (Intel Xeon), summing to 3.6 min.", "r²SCAN+rVV10 single point with density of states (6 atoms, 128 k-points, 1,024-point k-mesh for the density of states): 46 s on 4 vCPUs (Intel Xeon).", "r²SCAN+rVV10+SOC single point with density of states (6 atoms, 128 k-points, 1,024-point k-mesh for the density of states): 3.6 min on 4 vCPUs (Intel Xeon).", "r²SCAN+rVV10+SOC single point with band energies (6 atoms, 128 k-points, bands at 13 k-points): 22 s on 4 vCPUs (Intel Xeon).", "Together these used 57 vCPU-minutes."]}}